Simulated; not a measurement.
{"material": "amorphous SiO₂/largely crystalline HfO₂ with an oxide layer of 50% Al and 50% Na", "family": "dipole layers between amorphous silica and largely crystalline hafnia", "design": {"dopant": "Na", "codopant": "Al", "share": 50}, "added_cations_1e14_per_cm2": {"Al": 3.63, "Na": 3.63}, "method": "Learned potentials made this structure. NEP89 quenched the two films, and PET-MAD relaxed them, and then, with every mass set to 25 u, melted the middle of the stack at 5000 K, held it at 3200 K for 4.5 ps, cooled it to 1400 K in 9 ps and then to 100 K, and relaxed it. r²SCAN at 500 eV (PAW, Γ point, dipole correction) then relaxed it for up to 12 steps, towards 0.12 eV/Å. Atoms tagged 0 stayed where the potentials put them, and those tagged 2 moved as one body. The undoped stacks' and crystalline oxides' values were calculated beforehand in the DFT code, with the same PAW files. A threshold shift is the vacuum step of a blank, which is the same stack with a layer of HfO₂, less this stack's.", "check_against_measurements": "This method missed its check: for six elements, differences between mean shifts were 0.32 V off, where 0.25 was allowed and predicting no change gives 0.44. That supports a large change's direction, and not its size. The other quantities are unchecked. Measured with Al alone, in other stacks: +40 mV for each 10¹⁴/cm² (Suarez-Segovia et al., IEEE Electron Device Letters), and +0.12 V for 0.56 nm of its oxide (Zheng et al., IEEE Transactions on Electron Devices, 2022). No measured shift was compared for Na.", "limits": "There is no silicon channel, gate metal or fixed charge, and the layer was put at the interface by hand. The potentials have no explicit long-range electrostatics. PET-MAD's energies favour large dipoles more than r²SCAN's do, so it probably exaggerates differences between layers. The slab's free faces can set its gap. The melt's height is fixed by an assumed volume for each oxide, which the added thickness mostly repeats.", "note": "This is one small glass. Its step scatters from glass to glass by 0.6 to 1.2 V, depending on the layer, so only the mean of many is a prediction. A state's shares are as the DFT code divides it among the atoms, and another division would give other shares.", "zero_of_the_shifts": "The blank only adds HfO₂ to HfO₂, which should shift nothing, yet its vacuum step lies 0.26 ± 0.05 V from that of the stack with no layer, for an unknown cause. So the zero of these shifts is unsure by about that much, and those from the blank were mostly more negative than the measured ones.", "threshold_shift_of_all_cells_V": {"mean": -0.811, "standard_error": 0.077, "cells": 125, "mean_from_the_stack_with_no_layer": -0.545}, "r2SCAN": {"vacuum_step_hafnia_less_silica_eV": -1.668, "slab_gap_eV": 4.089, "highest_filled_state_shares": {"Si": 0.05, "O": 0.92, "Hf": 0.0, "Al": 0.0, "Na": 0.03}, "lowest_empty_state_shares": {"Si": 0.0, "O": 0.39, "Hf": 0.6, "Al": 0.0, "Na": 0.0}, "threshold_shift_V": -0.184, "largest_force_left_eV_per_angstrom": 0.203, "dopants": {"Al": {"effective_coordination_number": 4.36, "oxygen_bond_angstrom": 1.8, "share_of_its_oxygens_on_Si": 0.33, "share_of_its_oxygens_on_Hf": 0.67}, "Na": {"effective_coordination_number": 3.52, "oxygen_bond_angstrom": 2.32, "share_of_its_oxygens_on_Si": 0.73, "share_of_its_oxygens_on_Hf": 0.47}}, "Si_O_Si_bridges": 41, "oxygens_on_one_Si": 14, "O_O_bonds": 0}, "structure_from_the_learned_potentials": {"cell_angstrom": [10.5, 10.5, 28.0], "elements": "Si Si Si O O O O O Si O O O O O O O O O Si O Si O O O Si O O O O O Si O Si O O Si Si O Si Si Si O O O Si O O O Si O O Si O Si Si O O O O O O O O Si O O O Si Si O Si Si Hf O O Hf Hf O Hf O O O O O O Hf O Hf O Hf Hf O O Hf Hf O O O O Hf O O Hf O O O O Hf Hf Hf O Hf O O O O O Hf O O O O O Hf O Hf Hf O Hf O O O Hf O Hf O O O O O Hf O O O O O Al Al Na O Al O Na O O Na Al O Na O", "tags": "1010001100100101101101001010101101011000111101100110110100011001010110001221222122211212222212121222111211211122111121211121212211112222212111211111111111111111", "positions_angstrom": [[5.481, 9.477, 10.482], [5.356, 6.507, 5.788], [5.629, 1.476, 9.057], [4.18, 5.397, 5.627], [1.628, 4.806, 5.556], [1.114, 8.47, 7.722], [5.229, 2.243, 10.399], [4.937, 3.782, 12.466], [8.049, 5.33, 6.0], [6.78, 2.412, 8.453], [2.422, 2.544, 15.714], [6.089, 2.103, 5.936], [2.906, 4.525, 7.851], [3.439, 1.688, 12.085], [0.042, 10.028, 5.923], [8.878, 3.457, 11.713], [5.47, 6.251, 12.124], [6.75, 5.894, 5.195], [3.021, 5.576, 9.112], [4.894, 6.131, 17.248], [1.043, 8.726, 6.13], [5.529, 8.037, 9.697], [2.514, 9.02, 5.571], [9.442, 9.755, 8.256], [0.562, 1.692, 9.487], [4.476, 9.098, 7.474], [3.945, 9.968, 10.68], [7.927, 3.803, 6.508], [3.999, 0.36, 16.705], [8.487, 1.21, 6.705], [9.864, 4.23, 10.681], [2.102, 1.23, 9.842], [0.017, 8.71, 8.88], [0.067, 5.339, 11.64], [3.513, 2.834, 5.914], [2.608, 3.613, 16.898], [9.275, 3.304, 13.297], [0.571, 7.324, 5.47], [4.574, 1.642, 6.287], [4.758, 7.742, 8.308], [4.944, 2.258, 11.984], [10.082, 0.973, 10.55], [6.193, 0.021, 9.472], [8.835, 1.847, 13.812], [0.358, 5.767, 5.908], [0.373, 3.295, 9.817], [0.602, 9.053, 10.297], [5.62, 6.753, 7.371], [9.351, 6.058, 8.434], [1.774, 5.989, 10.051], [8.896, 4.981, 9.57], [4.083, 9.208, 5.893], [4.216, 5.066, 10.121], [1.506, 6.11, 11.674], [9.804, 0.37, 7.127], [9.583, 7.414, 9.205], [4.896, 7.964, 5.169], [0.142, 5.61, 7.529], [4.504, 1.344, 7.892], [0.373, 3.553, 13.584], [2.804, 5.331, 12.321], [0.369, 1.413, 7.832], [4.37, 0.25, 5.47], [4.358, 5.192, 11.805], [9.456, 5.36, 5.173], [1.343, 7.454, 12.549], [3.315, 7.041, 8.474], [2.788, 0.515, 11.137], [6.005, 10.2, 13.28], [8.207, 6.273, 7.32], [3.06, 4.377, 6.228], [7.349, 2.369, 6.917], [3.096, 7.155, 17.225], [9.828, 5.093, 22.775], [6.331, 7.9, 22.83], [8.031, 10.323, 18.668], [1.081, 9.051, 22.399], [9.83, 10.343, 22.776], [8.078, 3.8, 22.404], [9.798, 5.434, 17.045], [1.08, 7.581, 21.009], [1.078, 5.056, 20.817], [2.828, 5.093, 22.77], [4.086, 3.475, 17.501], [8.693, 4.575, 14.181], [2.83, 1.217, 21.3], [4.704, 9.659, 13.997], [8.081, 9.05, 22.404], [6.326, 2.65, 22.831], [6.328, 1.214, 21.306], [1.079, 3.801, 22.399], [8.077, 2.329, 21.017], [2.062, 5.113, 16.479], [2.83, 6.467, 21.301], [8.192, 5.212, 18.585], [4.588, 10.306, 20.818], [6.239, 0.945, 19.06], [2.83, 7.903, 22.826], [4.585, 5.057, 20.819], [4.58, 3.8, 22.401], [2.856, 0.691, 19.236], [9.662, 3.802, 18.928], [9.745, 7.569, 16.916], [8.08, 7.58, 21.015], [10.052, 9.181, 15.682], [7.236, 9.956, 14.3], [8.078, 5.054, 20.82], [4.948, 4.803, 18.736], [1.005, 8.553, 14.213], [1.182, 9.775, 18.828], [4.582, 7.581, 21.012], [9.827, 1.214, 21.303], [2.873, 5.869, 19.04], [10.066, 3.022, 16.059], [10.016, 9.762, 13.211], [6.385, 6.334, 19.214], [8.078, 10.304, 20.821], [10.486, 4.794, 15.176], [6.329, 5.091, 22.778], [9.758, 0.931, 19.268], [2.717, 7.921, 15.405], [2.946, 8.747, 18.592], [1.078, 10.306, 20.817], [8.926, 0.184, 14.853], [9.832, 7.902, 22.827], [4.567, 10.15, 18.597], [4.583, 9.051, 22.401], [1.077, 2.33, 21.01], [10.248, 2.252, 17.793], [6.48, 8.992, 18.586], [1.537, 3.314, 18.127], [9.758, 6.426, 19.278], [6.331, 6.464, 21.304], [4.58, 2.331, 21.011], [9.828, 6.466, 21.302], [6.33, 10.341, 22.78], [2.831, 10.343, 22.769], [1.084, 7.304, 17.745], [2.827, 2.653, 22.825], [4.79, 8.52, 16.852], [0.854, 5.298, 18.627], [1.044, 0.608, 17.326], [9.83, 2.652, 22.828], [9.693, 9.05, 18.396], [2.182, 10.253, 14.924], [5.905, 1.299, 12.867], [0.114, 10.138, 11.564], [2.379, 0.882, 16.221], [6.645, 5.948, 10.168], [8.441, 0.779, 16.878], [6.148, 7.476, 17.692], [0.092, 6.862, 15.025], [6.919, 5.942, 13.726], [7.767, 6.95, 17.125], [1.728, 10.441, 12.177], [6.1, 2.171, 17.017], [3.856, 9.38, 15.455], [6.267, 9.386, 11.879], [1.815, 1.898, 13.569], [6.688, 3.932, 18.279]]}, "structure_after_r2SCAN": {"cell_angstrom": [10.5, 10.5, 28.0], "elements": "Si Si Si O O O O O Si O O O O O O O O O Si O Si O O O Si O O O O O Si O Si O O Si Si O Si Si Si O O O Si O O O Si O O Si O Si Si O O O O O O O O Si O O O Si Si O Si Si Hf O O Hf Hf O Hf O O O O O O Hf O Hf O Hf Hf O O Hf Hf O O O O Hf O O Hf O O O O Hf Hf Hf O Hf O O O O O Hf O O O O O Hf O Hf Hf O Hf O O O Hf O Hf O O O O O Hf O O O O O Al Al Na O Al O Na O O Na Al O Na O", "tags": "1010001100100101101101001010101101011000111101100110110100011001010110001221222122211212222212121222111211211122111121211121212211112222212111211111111111111111", "positions_angstrom": [[5.444, 9.494, 10.479], [5.356, 6.507, 5.788], [5.643, 1.462, 9.059], [4.18, 5.397, 5.627], [1.628, 4.806, 5.556], [1.114, 8.47, 7.722], [5.312, 2.169, 10.46], [4.916, 3.738, 12.495], [8.049, 5.33, 6.0], [6.78, 2.412, 8.453], [2.047, 1.933, 15.493], [6.089, 2.103, 5.936], [2.906, 4.525, 7.851], [3.289, 1.824, 11.904], [0.042, 10.028, 5.923], [8.608, 3.335, 11.452], [5.305, 6.222, 12.26], [6.75, 5.894, 5.195], [3.008, 5.57, 9.1], [4.407, 5.511, 17.036], [1.043, 8.726, 6.13], [5.488, 8.038, 9.722], [2.514, 9.02, 5.571], [9.442, 9.755, 8.256], [0.523, 1.656, 9.463], [4.476, 9.098, 7.474], [3.92, 10.015, 10.66], [7.927, 3.803, 6.508], [3.6, -0.212, 16.58], [8.487, 1.21, 6.705], [9.735, 4.12, 10.597], [2.066, 1.193, 9.729], [0.017, 8.71, 8.88], [-0.018, 5.121, 11.632], [3.513, 2.834, 5.914], [2.134, 3.007, 16.671], [8.9, 2.838, 12.98], [0.571, 7.324, 5.47], [4.574, 1.642, 6.287], [4.758, 7.742, 8.308], [4.842, 2.208, 11.995], [10.06, 0.94, 10.543], [6.195, -0.01, 9.451], [8.432, 1.339, 13.223], [0.358, 5.767, 5.908], [0.298, 3.25, 9.754], [0.624, 9.046, 10.284], [5.62, 6.753, 7.371], [9.351, 6.058, 8.434], [1.702, 5.898, 9.999], [8.844, 4.989, 9.534], [4.083, 9.208, 5.893], [4.174, 5.057, 10.142], [1.396, 5.921, 11.604], [9.804, 0.37, 7.127], [9.587, 7.41, 9.214], [4.896, 7.964, 5.169], [0.142, 5.61, 7.529], [4.504, 1.344, 7.892], [-0.014, 3.1, 13.344], [2.691, 5.175, 12.291], [0.369, 1.413, 7.832], [4.37, 0.25, 5.47], [4.267, 5.135, 11.813], [9.456, 5.36, 5.173], [1.137, 7.276, 12.422], [3.315, 7.041, 8.474], [2.72, 0.537, 11.053], [5.785, 10.052, 13.348], [8.207, 6.273, 7.32], [3.06, 4.377, 6.228], [7.349, 2.369, 6.917], [2.597, 6.528, 16.993], [9.344, 4.415, 22.576], [5.848, 7.222, 22.631], [7.574, 9.665, 18.495], [0.598, 8.373, 22.2], [9.346, 9.665, 22.577], [7.595, 3.123, 22.205], [9.285, 4.686, 16.792], [0.596, 6.904, 20.81], [0.595, 4.379, 20.618], [2.345, 4.416, 22.571], [3.562, 2.847, 17.371], [8.277, 3.961, 14.033], [2.346, 0.54, 21.101], [4.513, 9.33, 13.975], [7.598, 8.372, 22.204], [5.843, 1.973, 22.632], [5.845, 0.536, 21.107], [0.596, 3.124, 22.2], [7.594, 1.652, 20.818], [1.624, 4.484, 16.174], [2.347, 5.79, 21.102], [7.689, 4.544, 18.361], [4.105, 9.629, 20.619], [5.757, 0.27, 18.885], [2.347, 7.226, 22.627], [4.102, 4.38, 20.62], [4.097, 3.123, 22.202], [2.369, 0.052, 19.04], [9.104, 3.105, 18.678], [9.244, 6.954, 16.648], [7.597, 6.902, 20.816], [9.54, 8.61, 15.472], [6.992, 9.911, 14.405], [7.595, 4.376, 20.621], [4.444, 4.183, 18.533], [0.598, 8.073, 14.141], [0.676, 9.237, 18.616], [4.099, 6.904, 20.813], [9.344, 0.537, 21.104], [2.38, 5.213, 18.826], [9.608, 1.956, 15.593], [9.938, 9.572, 13.157], [5.902, 5.695, 19.006], [7.596, 9.627, 20.622], [10.066, 4.224, 14.973], [5.846, 4.414, 22.579], [9.406, 0.232, 19.069], [2.342, 7.316, 15.186], [2.386, 8.129, 18.324], [0.595, 9.629, 20.618], [8.807, 0.05, 14.719], [9.349, 7.225, 22.628], [4.098, 9.49, 18.408], [4.1, 8.373, 22.202], [0.594, 1.652, 20.81], [9.658, 1.566, 17.527], [6.061, 8.329, 18.368], [0.963, 2.713, 17.796], [9.258, 5.742, 19.062], [5.848, 5.787, 21.105], [4.097, 1.654, 20.812], [9.346, 5.788, 21.103], [5.847, 9.663, 22.58], [2.348, 9.666, 22.57], [0.565, 6.544, 17.445], [2.344, 1.976, 22.626], [4.336, 7.909, 16.694], [0.356, 4.644, 18.421], [0.591, 0.015, 17.074], [9.347, 1.975, 22.629], [9.212, 8.386, 18.148], [1.86, 9.627, 14.793], [5.533, 1.164, 13.022], [0.085, 10.094, 11.561], [1.989, 0.295, 16.049], [6.765, 6.219, 10.518], [8.03, 0.309, 16.857], [5.683, 6.83, 17.476], [-0.346, 6.231, 14.792], [6.359, 5.153, 13.938], [7.279, 6.266, 16.868], [1.684, 10.492, 12.122], [5.544, 1.487, 16.824], [3.505, 8.804, 15.266], [6.182, 9.379, 11.9], [1.693, 1.822, 13.372], [6.167, 3.298, 18.043]]}, "run_times": ["melt and quench of 2 cells with the learned potential PET-MAD, 64 runs (160 atoms): 2,497 to 6,176 s each on 4 vCPUs (AMD EPYC, Intel Xeon).", "r²SCAN relaxation, 125 runs (160 atoms): 102 to 936 s each on 16 vCPUs (AMD EPYC, Intel Xeon).", "HSE06 single point, 4 runs (160 atoms): 386 to 855 s each on 16 vCPUs (AMD EPYC, Intel Xeon)."]}